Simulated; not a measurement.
{"formula": "C7H8ClNO2", "space_group": "P2_1/c", "property": "refractive index and optical absorption", "method": {"name": "r²SCAN+rVV10 by independent particles, moved to HSE06's gap, without excitons, local fields, phonons or spin–orbit coupling", "program": "dft", "known_error": "In our tests on three crystals of molecules or rare-gas atoms the refractive index was 6 to 9% too high, partly because their relaxed cells are denser than the measured ones."}, "notes": ["Local fields, which are strong in a molecule or a molecular ion, would lower the index most along its bonds, and can halve the birefringence, though they hardly changed a carbonate's.", "The onsets rest on HSE06's gap, which is too narrow in such crystals, and leave out excitons, which lower a real edge and so take back much of that error, or reverse it. In our two tests, that gap lay 0.3 and 0.4 eV above the measured edge of absorption.", "Coordinates of k are in the reciprocal axes of the conventional cell.", "The remaining notes are on the crystal's structure and ground state.", "In a crystal of molecules, the gap in r²SCAN+rVV10 was typically 35 to 45% narrower than by G₀W₀ in our tests."], "values": {"refractive_index_at_long_wavelengths": 1.76, "electronic_permittivity": 3.08, "refractive_index_at_589_nm": 1.8, "refractive_index_at_589_nm_by_polarisation": {"along b": 1.69, "at 26° from a": 1.77, "at 18° from c": 1.93}, "birefringence_at_long_wavelengths": 0.218, "birefringence_at_589_nm": 0.244, "abbe_number": 24, "onset_of_direct_absorption_at_1_per_μm_eV": 4.56, "onset_above_band_gap_eV": 0.09, "onset_of_direct_absorption_at_10_per_μm_eV": 4.68, "direct_absorption_at_589_nm_per_μm": 0, "efficiency_of_an_ideal_solar_cell_0.5_μm_thick_by_direct_absorption_percent": 0.0}, "structure": {"cell": {"a": 5.594, "b": 8.087, "c": 16.463, "beta": 98.12}, "sites": [["C", "4e", 0.0337, 0.123, 0.1311], ["C", "4e", 0.0752, 0.7119, 0.0157], ["C", "4e", 0.138, 0.1966, 0.0002], ["C", "4e", 0.1353, 0.6363, 0.0979], ["C", "4e", 0.1751, 0.7177, 0.3823], ["C", "4e", 0.194, 0.1142, 0.0741], ["C", "4e", 0.2287, 0.6983, 0.9562], ["H", "4e", 0.0464, 0.43, 0.2972], ["H", "4e", 0.0539, 0.0926, 0.2574], ["H", "4e", 0.2525, -0.0258, 0.2138], ["H", "4e", 0.2563, 0.19, 0.9535], ["H", "4e", 0.2955, 0.7237, 0.3361], ["H", "4e", 0.3574, 0.0411, 0.0875], ["H", "4e", 0.3452, 0.4844, 0.1622], ["H", "4e", 0.3913, 0.6244, 0.9678], ["O", "4e", 0.0236, 0.6739, 0.1542], ["O", "4e", 0.3152, 0.5302, 0.1049], ["N", "4e", 0.0791, 0.025, 0.2055], ["Cl", "4e", 0.414, 0.1411, 0.7683]], "relaxed_in": "r²SCAN+rVV10", "starting_structure": "a measured one from the Crystallography Open Database"}, "ground_state": {"method": "r²SCAN+rVV10", "program": "dft", "energy_above_hull_meV_per_atom": 168, "magnetic_order": "none"}, "notes_on_the_results": {"notes": ["Every transition is moved up by 0.85 eV, which makes the least direct gap 4.54 eV, as in HSE06. The band gap in HSE06 is 4.47 eV, and without phonons nothing is absorbed between the two.", "The transition across r²SCAN+rVV10's least direct gap, at the zone-boundary point k = (0.5, 0, 0), is weak: its Kane energy 2|p|²/m is 0.33 eV, as a mean over polarisations. The first transition at that point whose mean Kane energy is 1 eV or more lies 0.32 eV higher.", "Some polarisation reaches 1 per μm at 4.54 eV, and at 4.65 eV all of them do, a spread of 0.11 eV. The first polarisation lies at 26° from c and the last nearly perpendicular to the bc plane, 73° apart.", "Up to 12 eV, the mean ε₂, smoothed by 0.1 eV, has peaks of 2.9 at 5.1 eV, 3.6 at 6.3 eV, 1.3 at 8.1 eV and 2.5 at 10.9 eV.", "The remaining notes are on the crystal's structure and ground state.", "Its volume ends 6% smaller than in the measured structure from which it began. The calculation leaves out thermal and zero-point expansion."]}, "run_times": {"this_property": ["HSE06 single point with band energies (76 atoms, 8 k-points, bands at 6 k-points): 40 s on 32 vCPUs (Intel Xeon).", "r²SCAN+rVV10 single point with independent-particle optics (76 atoms, 30 k-points, 300 bands, k·p interpolation between the k-points): 89 s on 16 vCPUs (Intel Xeon).", "r²SCAN+rVV10 single point with independent-particle optics (76 atoms, 30 k-points, 1 k-point for the optics, 114 empty bands): 56 s on 16 vCPUs (Intel Xeon).", "Together these used 60 vCPU-minutes."]}}